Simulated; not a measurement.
{"formula": "La2IBr2", "space_group": "C2/m", "property": "plasma frequency and Fermi velocity", "method": {"name": "r²SCAN+rVV10", "program": "The DFT code and BoltzTraP2 26.3.1", "known_error": "In our tests on 28 metals, its plasma frequencies missed the measured ones by 13% in the median and were mostly too high, most of all in the magnets Fe and FeSn, at 1.7 and 2.6 times the measured."}, "notes": ["BoltzTraP2 interpolated the bands from 523 irreducible k-points. The sums over the Fermi surface are at 300 K, without spin–orbit coupling. The plasma frequency is Drude's, unscreened. All electrons are taken to have one mean free path λ, which isn't calculated. Correlations that make electrons heavier are left out.", "These are the figures of the magnetic order that is given, and can change much with that order.", "The remaining notes are on the crystal's structure and ground state.", "Without a U, r²SCAN+rVV10 can turn an insulating oxide or halide with moments into a metal.", "r²SCAN+rVV10 can give a metal moments that are too large, or that the real one lacks, and can choose the wrong order."], "caution": "The crystal's structure or ground state is in some doubt; see the notes after the results.", "structure": {"cell": {"a": 13.483, "b": 5.982, "c": 8.666, "beta": 108.41}, "sites": [["La", "4i", 0.0059, 0, 0.286], ["La", "4i", 0.3531, 0, 0.4298], ["I", "4i", 0.1702, 0, 0.0785], ["Br", "4i", 0.1895, 0, 0.6118], ["Br", "4i", 0.4996, 0, 0.2185]], "relaxed_in": "r²SCAN+rVV10", "starting_structure": "a calculated one from the Alexandria database"}, "values": {"plasma_frequency_eV": 2.16, "rms_fermi_velocity_1e5_m_per_s": 3.83, "resistivity_times_mean_free_path_1e-16_ohm_m2": 43.4, "lowest_plasma_frequency_eV": 0.97, "highest_plasma_frequency_eV": 3.1, "resistivity_times_mean_free_path_along_best_axis_1e-16_ohm_m2": 24.0, "resistivity_times_mean_free_path_along_worst_axis_1e-16_ohm_m2": 143, "spin_polarisation_of_current_percent": -2}, "ground_state": {"method": "r²SCAN+rVV10", "program": "dft", "energy_above_hull_meV_per_atom": 43, "magnetic_order": "ferromagnetic", "kind_of_order_is_decided_in_this_method": false}, "notes_on_the_results": {"notes": ["The plasma frequency is 3.10 eV along b, 1.87 at 4° from a and 0.97 at 4° from the normal to the ab plane, with a root mean square of 2.16.", "The resistivity times λ is 24.0 × 10⁻¹⁶ Ω m² along b, 49.0 at 3° from a and 143 at 3° from the normal to the ab plane, with a harmonic mean of 43.4.", "The mean plasma frequency is 1.51 eV for the majority spin and 1.55 eV for the minority spin, which add in squares. In these sums the two spins have 0.22 and 0.18 states per eV and atom, with root-mean-square velocities of 3.60 and 4.09 × 10⁵ m/s. With one relaxation time, the current's spin polarisation is 2%, in favour of the minority spin.", "The remaining notes are on the crystal's structure and ground state.", "The magnetic order is undecided, since the lowest states are too close to rank with confidence."]}, "run_times": {"this_property": ["r²SCAN+rVV10 single point with band energies, 5 runs (10 atoms, 288 k-points, spin-polarised): from 23 s (bands at 181 k-points) to 1.9 min (bands at 320 k-points) on 16 vCPUs, summing to 5.1 min.", "BoltzTraP2, band interpolation and Boltzmann transport, 3 runs (10 atoms): from 2 s (10 bands, 72 irreducible k-points) to 4 s (11 bands, 523 irreducible k-points) on 4 vCPUs (AMD EPYC), summing to 9 s.", "Together these used 82 vCPU-minutes."]}}